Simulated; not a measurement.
{"formula": "Am2O3", "space_group": "P-3m1", "property": "electric field gradients and quadrupole couplings", "method": {"name": "r²SCAN", "program": "dft", "known_error": "In our tests on 74 crystals, none a known magnet or with a U, 83 quadrupole couplings lay typically 10% from the measured ones, but small ones can be far off, and in four salts with nearly degenerate d orbitals Fe's Mössbauer splittings were mostly 1.6 to 3 times too large."}, "notes": ["The gradients are for atoms at rest. Vzz is the tensor's principal value of largest size. A coupling is the size of eQVzz/h, for the isotope's tabulated quadrupole moment Q (Stone, IAEA, INDC(NDS)-0833, 2021). A site's number counts its element's sites in the structure's order.", "Spin–orbit coupling is left out, which can move the gradients at and beside Am. In our tests it moved some heavy elements' by next to nothing, and Bi's in Bi₂Se₃ by over half.", "The gradients are those of the magnetic state, whose order, uneven filling of the orbitals or slight distortion can give a site a gradient or an asymmetry that the structure's symmetry forbids. Where it makes a site's atoms differ, the largest is given. An NQR line leaves out the hyperfine field of that order, which would split it.", "The remaining notes are on the crystal's structure and ground state.", "Nearly all the compounds of Am from which the hull is built are copies of like elements' compounds, so a missing competing phase is likelier than usual.", "A partly filled 5f shell has several states in r²SCAN, and a calculation can end in one that is up to 0.1 eV per atom above the lowest, with another gap and another ranking of the magnetic orders. In our tests against measurement, r²SCAN bound trivalent americium too weakly, by about 0.8 eV for each Am atom, and tetravalent by 0.4. So it can make americium divalent where it really isn't.", "The ground state's moments on americium are the spins alone, without the orbital moments that spin–orbit coupling brings. In trivalent americium, the usual kind, the orbital moment cancels the spin, so americium may really have no moment.", "r²SCAN puts the filled 5f levels of americium too high and the empty ones too low, so the real gap may be much wider than r²SCAN's, as it was by 1.5 to 2 eV in our tests of three dioxides.", "r²SCAN can choose the wrong magnetic order, or give one to a crystal that really has none."], "caution": "The crystal's structure or ground state is in some doubt; see the notes after the results.", "values": {"sites": {"Am": {"Vzz_1e21_V_per_m2": null}, "O1": {"Vzz_1e21_V_per_m2": 1.33, "asymmetry": 0.0, "Vzz_axis": "along c", "isotope": "17O", "quadrupole_coupling_size_MHz": 0.822, "highest_NQR_line_MHz": 0.247}, "O2": {"Vzz_1e21_V_per_m2": 0.49, "asymmetry": 0.0, "Vzz_axis": "along c (towards a neighbouring Am)", "isotope": "17O", "quadrupole_coupling_size_MHz": 0.301, "highest_NQR_line_MHz": 0.09}}}, "structure": {"cell": {"a": 3.828, "c": 5.821}, "sites": [["Am", "2d", "1/3", "2/3", 0.2408], ["O", "1a", 0, 0, 0], ["O", "2d", "1/3", "2/3", 0.6487]], "relaxed_in": "r²SCAN", "starting_structure": "a guess, made by putting other elements into another crystal's structure, with its cell estimated from like compounds, by learned potentials and a fit to DFT's volumes"}, "ground_state": {"method": "r²SCAN", "program": "dft", "energy_above_hull_meV_per_atom": 26, "magnetic_order": "antiferromagnetic"}, "notes_on_the_results": {"notes": ["In 10²¹ V/m², Vzz comes out as +28.9 (asymmetry 0.00) at Am. That isn't given as a value, since the f shell may be partly filled, and this calculation can't be relied on for which of its orbitals are filled.", "By Löwdin's projections, O1's p orbital along the axis of Vzz holds 1.60 electrons, and the two across it 1.64 each on average; O2's p orbital along the axis of Vzz holds 1.61 electrons, and the two across it 1.62 each on average. These counts move charge from anions to cations, so they compare only between sites with like neighbours, and to about 0.03 electron. In our tests an imbalance of under 0.2 electron followed the gradient poorly.", "The remaining notes are on the crystal's structure and ground state.", "The crystal's relaxation began in space group C2/m with 15 atoms in the primitive cell, and ended within 0.03 Å of the higher symmetry of space group P-3m1.", "The crystal lies 26 meV per atom above another structure of this formula, a measured one (COD 4124688) in space group Ia-3."]}, "run_times": {"this_property": ["r²SCAN single point with electric field gradients, 2 runs (30 atoms, spin-polarised): 2.2 min (135 k-points) and 10 min (240 k-points) on 16 vCPUs.", "r²SCAN single point (30 atoms, 216 k-points, spin-polarised): 2.2 min on 16 vCPUs (AMD EPYC).", "Together these used 3.8 vCPU-hours."]}}